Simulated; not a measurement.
{"step": "Al(CH3)Br* → Al(CH3)* + Br*", "face": "Mo(111)", "about": "Part of a network of reactions for the thermal atomic layer deposition of Mo on itself. The slab was cut from the crystal at rev-vdW-DF2's lattice (a = 3.149 Å), and is 9.7 Å thick, with its lowest 50% of atoms held. In rev-vdW-DF2 its surface energy is 8% above that of the lowest face that was tried, (110). In rev-vdW-DF2's tests of this slab with Cl, CO and an adatom, a finer k-mesh than the energies' moved an energy of adsorption by up to 0.03 eV (1.5%), a wider cell (where the site was the same) by 0.010 eV (0.6%), and more held layers by 0.06 eV (3.7%), where the percentages are of those energies' mean size.", "method": "Plane-wave PAW DFT in our DFT code. rev-vdW-DF2 made the structures and vibrations, from starts that learned potentials proposed, and r²SCAN+rVV10, optB88-vdW and RPBE are single points on those structures. optB88-vdW is close kin to rev-vdW-DF2, so their agreement shows little, and RPBE has no dispersion, so it binds large fragments too weakly. A star marks what is adsorbed. Each fragment is alone in its cell on a clean face, where a film that grows is crowded and rough. Energies are electronic, with no zero-point energy unless they say so. The slab is Mo84, with its lowest 42 atoms held, in a cell of 1.20 nm² by 25 Å, with a dipole correction. Its k-mesh is 2×2 shifted for structures and 3×3 shifted for energies, which are extrapolated from a Gaussian smearing of 0.2 eV. Each energy had a search for lower electronic states. rev-vdW-DF2's also tested for a magnet, and the other methods have spin only where it found one. Wavenumbers are with the slab held still, so by the reduced mass the stretch of a bond to one of its atoms is too low, by up to about half where that atom is much the lighter. Reactants and products are each at their lowest found, and apart, from runs that aren't among those timed here. Atoms count as bonded within 1.22 times the sum of their covalent radii plus 0.1 Å, and hollows of different stacking aren't told apart.", "search": "The learned potential PET-MAD began 18 scans and 40 guesses with the bonds half made, and refined the lowest, which it also tried at 24 other places. Another learned potential climbed from 32 copies of the lowest tops. DFT tried 4 of the lowest paths, and a lower one may exist. Moves between sites and conformers are taken to be faster than the step. One calculator jumped between all these structures, which is the likely cause of any warning on its trajectory's energy.", "known_errors": ["Against 15 barriers of small molecules on Ru, Rh, Ir and NiAl, derived from measurements (three are those of functionals that match molecular beams, one of them RPBE), the mean absolute error was 0.41 eV (46% of the mean size) in rev-vdW-DF2, 0.50 (55%) in r²SCAN+rVV10, 0.35 (39%) in optB88-vdW and 0.16 (18%) in RPBE. On average rev-vdW-DF2 put the 7 from the gas 0.56 eV (77%) too low, the 5 splittings on the surface 0.29 eV (31%) too low and the 3 recombinations 0.28 eV (22%) too high. In rev-vdW-DF2, 29 differences between them of over 0.2 eV (0.87 on average) were 58% off, and 86% had the right sign. So rev-vdW-DF2 missed our pass mark (0.2 eV and 25%, with differences under 50% off and 85% right in sign). RPBE met it. Trends between faces are barely tested. No measured case had a halogen, a precursor or a large ligand, or was on Mo or a silicide.", "In all 26 whole reactions that were checked against tabulated enthalpies (of metal halides, carbonyls and RuO₄), all four methods put the way from the gaseous precursor to the film too far uphill, by a mean 1.6 to 1.9 eV a molecule (47% to 57% of the mean size). Their spread doesn't show this error, and how it's shared among the steps is unknown.", "A random 162 steps were searched again on PET-MAD alone, about three times as hard and from another seed. In rev-vdW-DF2 its top was over 0.1 eV lower (about 14% of a typical barrier) in 24, and that much higher in 11. Only 10 of the lower ones were converged saddles that lead to the products, and those were at most 0.5 eV lower.", "As a test of the program alone, VASP made r²SCAN+rVV10 single points on the same structures for 1099 steps of smaller fragments without spin. Its barriers differed from our DFT code's by a mean 0.004 eV (0.6% of their mean size), and by at most 0.03."], "outcome": "The top is a saddle that was converged on DFT's forces, with a negative curvature along its mode. DFT relaxations from its two sides gave the structures before and after it. Those could stop at 0.05 eV/Å, so either may be a shelf and no true minimum.", "top_above_the_reactants_eV": {"rev-vdW-DF2": 0.14, "r²SCAN+rVV10": 0.16, "optB88-vdW": 0.11, "RPBE": 0.11, "range": "0.05 eV, 38% of their mean size (0.05 eV without RPBE)"}, "reaction_energy_eV": {"rev-vdW-DF2": -0.35, "r²SCAN+rVV10": -0.43, "optB88-vdW": -0.34, "RPBE": -0.29, "range": "0.14 eV, 40% of their mean size (0.09 eV without RPBE)", "signs": "agree"}, "rates": {"about": "By transition-state theory, at kT/h over the highest in free energy of the top and the two sides, with no tunnelling, diffusion or count of equivalent paths. Where two fragments meet, a constant is per site, and is to be multiplied by both coverages. The adsorbate's atoms vibrate harmonically on a rigid slab, with imaginary modes and those under 50 cm⁻¹ raised to that, which understates the entropy of what is loosely bound.", "°C": [200, 300, 400], "forward": {"rev-vdW-DF2_zero_point_change_to_the_top_eV": -0.01, "rev-vdW-DF2_prefactor_over_the_top_at_300_°C_per_s": "2.2e+12", "log10_rate_constant_per_s": {"rev-vdW-DF2": [11.0, 11.2, 11.4], "r²SCAN+rVV10": [10.7, 11.0, 11.2], "optB88-vdW": [11.3, 11.5, 11.6], "RPBE": [11.3, 11.5, 11.6], "range": [0.6, 0.5, 0.4], "range_without_RPBE": [0.6, 0.5, 0.4]}}, "backward": {"rev-vdW-DF2_zero_point_change_to_the_top_eV": 0.0, "rev-vdW-DF2_prefactor_over_the_top_at_300_°C_per_s": "9.9e+11", "log10_rate_constant_per_s": {"rev-vdW-DF2": [6.7, 7.6, 8.3], "r²SCAN+rVV10": [5.6, 6.7, 7.5], "optB88-vdW": [7.1, 8.0, 8.6], "RPBE": [7.7, 8.4, 9.0], "range": [2.1, 1.7, 1.5], "range_without_RPBE": [1.5, 1.3, 1.1]}}}, "in_rev-vdW-DF2": {"apart": {"Al(CH3)Br*": "Al to 7 Mo; Br to 1 Mo; C to 1 Mo", "Al(CH3)*": "Al to 7 Mo; C to 1 Mo", "Br*": "Br to 3 Mo"}, "along_the_path": {"before": {"eV_against_the_top_on_the_structures_mesh": -0.13, "parting_Al1–Br2_Å": 2.57, "bonded": "Al to 7 Mo; Br to 1 Mo; C to 1 Mo"}, "top": {"eV_against_the_top_on_the_structures_mesh": 0.0, "parting_Al1–Br2_Å": 3.84, "bonded": "Al to 7 Mo; Br to 1 Mo; C to 1 Mo"}, "after": {"eV_against_the_top_on_the_structures_mesh": -0.54, "parting_Al1–Br2_Å": 4.87, "bonded": "Al to 7 Mo; Br to 3 Mo; C to 1 Mo"}}, "at_the_top": {"bonds_to_the_slab_Å": {"Al1–Mo(s)": [2.62, 2.67, 2.73, 2.83, 2.98, 3.05, 3.08], "Br2–Mo(s)": [2.48], "C3–Mo(s)": [2.32]}, "own_bonds_Å": {"Al1–C3": 2.16, "C3–H4": 1.1, "C3–H5": 1.11, "C3–H6": 1.11}, "bader_charge_e": -0.23, "bader_charges_e": {"Al1": 0.95, "Br2": -0.54, "C3": -0.72, "H4": 0.03, "H5": 0.02, "H6": 0.04}, "work_function_eV": {"clean": 4.27, "with_it": 4.37}, "d_band_centre_of_the_bonded_atoms_when_clean_eV": -0.17, "largest_move_of_a_slab_atom_Å": 0.19, "wavenumbers_cm-1": "34i 27 103 163 171 179 212 251 269 421 484 591 1162 1349 1370 2822 2905 2963", "structure_Å": "Al1 0.00 0.00 0.99; Br2 -2.14 -2.81 2.49; C3 1.62 -0.60 2.29; H4 2.27 0.19 2.71; H5 2.16 -1.57 2.27; H6 0.82 -0.77 3.03; Mo(s) -0.06 -0.08 -1.62; Mo(s) -2.54 0.40 -0.65; Mo(s) 0.75 -2.47 -0.70; Mo(s) 1.62 1.85 -0.69; Mo(s) -0.90 2.39 0.01; Mo(s) 2.47 -0.56 0.13; Mo(s) -1.76 -2.06 0.16"}}, "run_times": ["a search for a fragment's poses with the learned potential PET-MAD (90 atoms): 464 s on 16 vCPUs (Intel Xeon).", "a search for a step's saddles with the learned potential PET-MAD (90 atoms): 928 s on 16 vCPUs (Intel Xeon).", "rev-vdW-DF2 search for a saddle and its ends in our DFT code, with the learned potential PET-MAD choosing the steps, 2 runs (90 atoms): 646 to 1,221 s each on 16 vCPUs (Intel Xeon).", "rev-vdW-DF2 relaxation of a slab in our DFT code (84 atoms): 71 s on 16 vCPUs (Intel Xeon).", "rev-vdW-DF2 single point on a slab in our DFT code, with a search for lower electronic states, 3 runs (84 to 90 atoms): 55 to 929 s each on 16 vCPUs (AMD EPYC, Intel Xeon).", "r²SCAN+rVV10 single point on a slab in our DFT code, with a search for lower electronic states, 2 runs (84 to 90 atoms): 183 to 451 s each on 16 vCPUs (AMD EPYC, Intel Xeon).", "optB88-vdW single point on a slab in our DFT code, with a search for lower electronic states, 2 runs (84 to 90 atoms): 81 to 90 s each on 16 vCPUs (AMD EPYC, Intel Xeon).", "RPBE single point on a slab in our DFT code, with a search for lower electronic states, 2 runs (84 to 90 atoms): 74 to 168 s each on 16 vCPUs (AMD EPYC, Intel Xeon).", "searches for saddles and their ends with a learned potential, and not DFT (90 atoms): 28 s on one shared H100.", "rev-vdW-DF2 force constants of an adsorbate by finite differences in our DFT code (90 atoms): 869 s on 16 vCPUs (AMD EPYC)."]}